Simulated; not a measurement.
{"formula": "Na3VOS3", "space_group": "Cmc2_1", "property": "relaxed structure and formation energy", "method": {"name": "r²SCAN", "program": "dft", "known_error": "On compounds other than oxides and halides in our tests, it missed measured formation enthalpies by 0.06 eV per atom and volumes by 1.6% on average. Its competing phases and elements may have used any of our builds. Put on one zero, their energies agreed within 0.13 meV per atom in nine of ten, but about one magnetic run in fifty ended in another state."}, "notes": ["A learned potential took the relaxation's first steps, and DFT finished it. No distortion of lower symmetry was looked for, except any that an order of spins or orbitals brings, so the crystal may be unstable against one.", "The hull is built from a list of measured and predicted phases of these elements, in the same method. Most of those were relaxed by a learned potential and then loosely by DFT, which in a few left the potential's cell as it was.", "In our tests the cohesive energies of 22 transition metals missed by 0.4 eV per atom on average, and a compound carries its elements' errors in proportion.", "A label such as Na1 counts that element's sites, in the structure's order.", "The formation energy is relative to bcc Na, bcc V, O₂ molecules and orthorhombic S₈.", "In our tests on thirteen oxides of pentavalent V, the gap in r²SCAN was from 13% narrower than the measured one to 30% wider, and more often wider."], "structure": {"cell": {"a": 9.652, "b": 11.871, "c": 5.87}, "sites": [["Na", "4a", 0, 0.1186, 0], ["Na", "8b", 0.2065, 0.3794, 0.02], ["V", "4a", 0, 0.2965, 0.419], ["O", "4a", 0, 0.3014, 0.1374], ["S", "4a", 0, 0.1187, 0.5158], ["S", "8b", 0.1895, 0.376, 0.5344]], "relaxed_in": "r²SCAN", "before_relaxation": {"source": "a measured one from the Crystallography Open Database", "space_group": "Cmc2_1", "cell": {"a": 9.667, "b": 11.912, "c": 5.885}, "sites": [["Na", "4a", 0, 0.1184, 0], ["Na", "8b", 0.2066, 0.3801, 0.0196], ["V", "4a", 0, 0.2964, 0.4211], ["O", "4a", 0, 0.3012, 0.137], ["S", "4a", 0, 0.1182, 0.5173], ["S", "8b", 0.1899, 0.3761, 0.5361]]}}, "values": {"formation_energy_eV_per_atom": -1.572, "energy_above_hull_meV_per_atom": 0, "cohesive_energy_eV_per_atom": 4.02, "band_gap_eV": 2.18, "gap_is_direct": false, "least_direct_gap_eV": 2.23, "density_g_per_cm3": 2.29, "volume_Å3_per_atom": 21.02, "magnetic_order": "none", "dimensions_of_bonding": 3, "is_polar": true, "nearest_neighbours_Å": {"V–O": 1.65, "V–S": 2.17, "Na–O": 2.3}, "neighbours": {"Na1": "1 O at 2.32 Å and 5 S at 2.82 to 3.03 Å [NaOS₅ octahedron, angles 70 to 110°]", "Na2": "1 O at 2.30 Å and 5 S at 2.83 to 3.19 Å [NaOS₅ octahedron, uneven bonds, angles 69 to 110°]", "V": "1 O at 1.65 Å and 3 S (2 at 2.17 and 1 at 2.19 Å) [VOS₃ tetrahedron, angles 107 to 115°]", "O": "1 V at 1.65 Å and 3 Na (2 at 2.30 and 1 at 2.32 Å)", "S1": "1 V at 2.19 Å and 5 Na at 2.82 to 3.03 Å", "S2": "1 V at 2.17 Å and 5 Na at 2.86 to 3.19 Å"}, "shortest_distances_of_other_pairs_Å": {"Na–V": 3.23, "Na–Na": 3.68}, "lowest_mixture_of_other_formulas": [{"formula": "Na3VS4", "space_group": "P-42_1c", "share_of_atoms": 0.5, "formation_energy_eV_per_atom": -1.249, "structure_is_from": "the Materials Project"}, {"formula": "Na3VO2S2", "space_group": "Pbca", "share_of_atoms": 0.5, "formation_energy_eV_per_atom": -1.843, "structure_is_from": "the Materials Project"}], "energy_above_that_mixture_meV_per_atom": -26}, "measured": ["Measured at an unlisted temperature: a = 9.667 Å, b = 11.912 Å and c = 5.885 Å (Huang and Ibers, Acta Crystallographica E, 2003; COD 9007959). The relaxed volume is 0.8% smaller. In the measured cell, the relaxed fractional coordinates put every atom within 0.02 Å of its measured place.", "Measured: volume 21.18 Å³/atom (diffraction)."], "notes_on_the_results": {"notes": ["Through its 1 O and 5 S, Na1 shares edges with 10 Na and 1 V, and corners with 2 Na (Na–S–Na 180°) and 4 V. Through its 1 O and 5 S, Na2 shares edges with 8 Na and 2 V, and corners with 6 Na (Na–O/S–Na 120 to 179°) and 2 V. Through its 1 O and 3 S, V shares edges with 5 Na, and corners with 8 Na.", "Another structure of this formula, a measured one (COD 7222499) in space group Pnma, is level with the crystal, and has nearly the same volume.", "The relaxed crystal is itself among the listed phases, one from the Materials Project, and the Materials Project or the COD lists a sample in its space group.", "No moments survive from a start with parallel spins.", "The band gap is indirect, from Γ to the zone-boundary point k = (0.5, 0.5, 0). The least direct gap lies at Γ. Here k is in the reciprocal axes of the conventional cell."]}, "run_times": {"relaxation_and_ground_state": ["r²SCAN single point, 2 runs (16 atoms): 22 s (120 k-points) and 23 s (32 k-points, spin-polarised) on 4 vCPUs (AMD EPYC).", "r²SCAN relaxation (16 atoms, 32 k-points, 6 steps): 16 s on 4 vCPUs (AMD EPYC).", "r²SCAN single point with band energies (16 atoms, 32 k-points, bands at 56 k-points): 12 s on 16 vCPUs (AMD EPYC).", "r²SCAN single point with band energies (16 atoms, 32 k-points, bands at 18 k-points): 19 s on 4 vCPUs (AMD EPYC).", "Together these used 8.5 vCPU-minutes."]}}